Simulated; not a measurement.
{"formula": "LaY4Ag5", "space_group": "P4/mmm", "property": "Bader charges", "method": {"name": "r²SCAN, with Bader's analysis of the density", "program": "our DFT code", "known_error": "In our tests on over 100 crystals, our DFT code's and VASP's mean charges of an element differed by 0.01 e in the median, and by about 0.3 e at most, in perchlorates, where our DFT code's match a calculation with all the electrons."}, "notes": ["Sites are numbered by element in the order of the structure's list, and are given only where an element's atoms differ by 0.05 e or more.", "A Bader charge is not an oxidation state: in a salt it's usually smaller, and in an alloy it also counts how the atoms share the space.", "Our own script averages the atoms' charges, and gives any maximum of the density on a bond between two like atoms of a non-metal or metalloid to those atoms.", "Electrons between the atoms, as in an electride, count as an atom's unless the density has a maximum there."], "values": {"mean_charges_e": {"La": 1.24, "Y": 1.6, "Ag": -1.53}, "charges_of_unlike_sites_e": {"Ag1": -1.59, "Ag2": -1.44, "Ag3": -1.58}, "mean_basin_volumes_Å3": {"La": 25.1, "Y": 17.2, "Ag": 30.3}}, "structure": {"cell": {"a": 3.651, "c": 18.421}, "sites": [["La", "1a", 0, 0, 0], ["Y", "2g", 0, 0, 0.2071], ["Y", "2g", 0, 0, 0.4024], ["Ag", "1d", 0.5, 0.5, 0.5], ["Ag", "2h", 0.5, 0.5, 0.1146], ["Ag", "2h", 0.5, 0.5, 0.3042]], "relaxed_in": "r²SCAN", "starting_structure": "a calculated one from the Open Quantum Materials Database"}, "ground_state": {"method": "r²SCAN", "program": "our DFT code", "energy_above_hull_meV_per_atom": 3, "magnetic_order": "none"}, "run_times": {"this_property": ["Our DFT code, r²SCAN single point with Bader charges (10 atoms, 392 k-points): 37 s on 4 vCPUs (AMD EPYC)."]}}